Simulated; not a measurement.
{"formula": "Zr4AgIn5", "space_group": "P4/mmm", "property": "plasma frequency and Fermi velocity", "method": {"name": "r²SCAN", "program": "The DFT code and BoltzTraP2 26.3.1", "known_error": "In our tests on 28 metals, its plasma frequencies missed the measured ones by 13% in the median and were mostly too high, most of all in the magnets Fe and FeSn, at 1.7 and 2.6 times the measured."}, "notes": ["BoltzTraP2 interpolated the bands from 264 irreducible k-points. The sums over the Fermi surface are at 300 K, without spin–orbit coupling. The plasma frequency is Drude's, unscreened. All electrons are taken to have one mean free path λ, which isn't calculated. Correlations that make electrons heavier are left out."], "structure": {"cell": {"a": 3.168, "c": 21.415}, "sites": [["Zr", "2g", 0, 0, 0.192], ["Zr", "2g", 0, 0, 0.3972], ["Ag", "1a", 0, 0, 0], ["In", "1d", 0.5, 0.5, 0.5], ["In", "2h", 0.5, 0.5, 0.0915], ["In", "2h", 0.5, 0.5, 0.295]], "relaxed_in": "r²SCAN", "starting_structure": "a calculated one from the Alexandria database"}, "values": {"plasma_frequency_eV": 4.47, "rms_fermi_velocity_1e5_m_per_s": 5.55, "resistivity_times_mean_free_path_1e-16_ohm_m2": 14.6, "lowest_plasma_frequency_eV": 3.32, "highest_plasma_frequency_eV": 4.95, "resistivity_times_mean_free_path_along_best_axis_1e-16_ohm_m2": 12.0, "resistivity_times_mean_free_path_along_worst_axis_1e-16_ohm_m2": 25.4}, "ground_state": {"method": "r²SCAN", "program": "dft", "energy_above_hull_meV_per_atom": 37, "magnetic_order": "none"}, "notes_on_the_results": {"notes": ["The plasma frequency is 4.95 eV in the ab plane and 3.32 along c, with a root mean square of 4.47. On their own k-mesh, these sums have 0.53 states per eV and atom at the Fermi level.", "The resistivity times λ is 12.0 × 10⁻¹⁶ Ω m² in the ab plane and 25.4 along c, with a harmonic mean of 14.6."]}, "run_times": {"this_property": ["r²SCAN single point with band energies (10 atoms, 200 k-points, bands at 63 k-points): 21 s on 4 vCPUs (AMD EPYC).", "r²SCAN single point with band energies, 4 runs (10 atoms, 200 k-points): from 9 s (bands at 120 k-points) to 22 s (bands at 320 k-points) on 16 vCPUs (AMD EPYC), summing to 62 s.", "BoltzTraP2, band interpolation and Boltzmann transport, 3 runs (10 atoms, 7 bands): from 5 s (63 irreducible k-points) to 9 s (264 irreducible k-points) on 4 vCPUs (AMD EPYC), summing to 20 s.", "Together these used 19 vCPU-minutes."]}}